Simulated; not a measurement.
{"formula": "Y2Ru2O7", "space_group": "Fd-3m", "property": "refractive index and optical absorption", "method": {"name": "r²SCAN by independent particles, moved to HSE06's gap, without excitons, local fields, phonons or spin–orbit coupling", "program": "dft", "known_error": "We have no test on magnets, and in our tests on 54 other crystals with direct gaps over 1.2 eV, it missed the refractive index measured below the gap by 3% on average."}, "notes": ["The onsets share the error of HSE06's gap. In our one test on a magnet of a 4d or 5d metal HSE06's gap was about 2 eV wider than the measured one, and in 44 magnetic insulators of 3d metals it missed by 0.7 eV on average.", "The remaining notes are on the crystal's structure and ground state.", "r²SCAN can choose the wrong magnetic order, or give one to a crystal that really has none."], "caution": "Some of these results are doubtful; see the notes after them.", "values": {"refractive_index_at_long_wavelengths": 2.56, "electronic_permittivity": 6.57, "refractive_index_at_589_nm": 2.88, "abbe_number": null, "onset_of_direct_absorption_at_1_per_μm_eV": 1.86, "onset_above_band_gap_eV": 0.28, "onset_of_direct_absorption_at_10_per_μm_eV": 2.04, "direct_absorption_at_589_nm_per_μm": 10, "efficiency_of_an_ideal_solar_cell_0.5_μm_thick_by_direct_absorption_percent": 21.3}, "structure": {"origin_choice": 2, "cell": {"a": 10.149}, "sites": [["Y", "16c", 0, 0, 0], ["Ru", "16d", 0.5, 0.5, 0.5], ["O", "8a", 0.125, 0.125, 0.125], ["O", "48f", 0.4138, 0.125, 0.125]], "relaxed_in": "r²SCAN", "starting_structure": "a calculated one from the Materials Project"}, "ground_state": {"method": "r²SCAN", "program": "dft", "energy_above_hull_meV_per_atom": 0, "magnetic_order": "antiferromagnetic", "kind_of_order_is_decided_in_this_method": false}, "notes_on_the_results": {"notes": ["Every transition is moved up by 1.44 eV, which makes the least direct gap 1.79 eV, as in HSE06. The band gap in HSE06 is 1.58 eV, and without phonons nothing is absorbed between the two.", "The transition across r²SCAN's least direct gap is forbidden or nearly so: its Kane energy 2|p|²/m is under 0.01 eV. The first transition at that point whose mean Kane energy is 1 eV or more lies 2.87 eV higher.", "Some polarisation reaches 1 per μm at 1.84 eV, and at 2.08 eV all of them do, a spread of 0.24 eV.", "Up to 9 eV, the mean ε₂, smoothed, has 6 peaks, of which the lowest in energy and the most prominent are 2.8 at 2.2 eV, 4.3 at 3.5 eV, 6.2 at 4.7 eV and 5.3 at 7.3 eV.", "Light of 589 nm lies above the direct gap, so the index there is the real part of a complex one, which we haven't tested and which can change fast with the wavelength. The mean index doesn't rise from 656 nm to 486, where it is 3.00 and 2.70, so it has no Abbe number.", "Sunlight (AM1.5G) offers 26.3 mA/cm² above the band gap of 1.58 eV, of which a film 500 nm thick on a mirror, with no reflection at its front, absorbs 18.3. With only the radiative loss of a perfect absorber with that gap, a film's efficiency would be 21.3%. That is as uncertain as the absorption near the edge.", "The shift exceeds the gap that it corrects, so the strength of the absorption near the edge is uncertain. Where that absorption is strong, the index is uncertain too, even at long wavelengths. In a magnet one shift for all transitions is crude, and those within an ion's own shell, which colour many such crystals, are missing. Its magnetic order, with its orbitals, has less symmetry than the given structure, and so adds to any difference between polarisations. Domains, or warmth, would average that part out.", "The order of its spins splits polarisations that the given structure makes alike, so the spread of the onsets is unsure, and the birefringence may owe something to that order.", "HSE06 can hold up moments and open a false gap in a compound of a 4d or 5d metal that is really a metal, as many ruthenates and molybdates are.", "The remaining notes are on the crystal's structure and ground state.", "The magnetic order is undecided, since the states that were compared may fill their orbitals differently.", "In its magnetic order, a distortion shifts atoms by up to 0.02 Å, which is averaged out in the structure that is given.", "Without a U, the gap in r²SCAN of a compound with moments on an open d shell can be several times too narrow.", "The ground state leaves out spin–orbit coupling, which is strong on Ru, and can change or remove the moments, and with them the order and any gap."]}, "run_times": {"this_property": ["HSE06 single point with band energies (44 atoms, 18 k-points, bands at 1 k-point, spin-polarised): 7.7 min on 32 vCPUs (AMD EPYC).", "r²SCAN single point with independent-particle optics, 2 runs (44 atoms, 72 k-points, spin-polarised): 2.7 min (1 k-point for the optics, 130 empty bands) and 35 min (198 empty bands) on 16 vCPUs.", "Together these used 14 vCPU-hours."]}}